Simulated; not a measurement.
{"subject": "4H-SiC with Bi on 1.56% of the Si sites (7.6×10²⁰ cm⁻³)", "series": ["Dopants on 1.56% of the Si sites of 4H-SiC (7.6×10²⁰ cm⁻³)", "Bi on Si in 4H-SiC"], "host": {"name": "4H-SiC", "space_group": "P6_3mc", "conventional_vectors_ang": {"a": [1.539, -2.665, 0.0], "b": [-3.078, 0.0, 0.0], "c": [0.0, 0.0, -10.077]}, "about": "Its lattice was relaxed beforehand in our DFT code, with r²SCAN.", "conduction_edge_at": "M", "valence_edge_at": "Γ"}, "cell": {"about": "One neutral dopant in a periodic cell with the undoped lattice, so the dopants form an ordered array, all of them substitutional, with no pairs, clusters or compensating defects. It doesn't show whether so much can be dissolved, or how much of it would be active in a real sample. In particular, one neutral dopant can't form a negative DX centre by taking another's electron.", "formula": "Si63C64Bi", "nearest_dopants_apart_ang": 10.1, "vectors_ang": [[0.0, 0.0, 10.077], [12.311, 0.0, 0.0], [-6.156, 10.662, 0.0]]}, "structure": {"method": "r²SCAN in VASP 6.6.1 (our patched build), on a k-mesh of 3×3×3, through Γ, with our own optimiser. PBEsol first relaxed 12 starts with no symmetry in a cell of 72 atoms: the dopant on each of the 2 distinct sites, and on the best one or two, with its neighbours moved out or in, with a bond broken in either of two ways, and shaken. r²SCAN then relaxed the lowest few there, each with the symmetry that it nearly had, and the best once more with no symmetry and a bond stretched. The lowest, and up to three others that might be lower at this concentration, were then relaxed in this cell. A form with less symmetry is taken only if it's lower by about 0.03 eV. In r²SCAN, a dopant whose valence differs from the replaced atom's began with a moment, and unless one is given lost it, or was lower without it. A hybrid's own relaxation, which wasn't run, might trap a carrier that this leaves free. On a k-mesh of 4×4×4, shifted off Γ, the best form's forces were large, so it was relaxed again there. The other forms' energies are from before that, on the first mesh.", "site": "Si 2a, beside 4 C (quasi-cubic)", "point_group": "3m", "keeps_the_site's_symmetry": true, "dopant's_move_ang": 0.03, "bonds_ang": ["C 2.184", "C 2.184", "C 2.184", "C 2.199"], "the_replaced_atom's_bonds_ang": ["C 1.883", "C 1.883", "C 1.883", "C 1.889"], "atoms_near_the_dopant_ang": ["Bi 0.000 0.000 0.000", "C 0.000 -2.050 -0.753", "C -1.776 1.025 -0.753", "C 1.776 1.025 -0.753", "C 0.000 0.000 2.199", "C 0.000 0.000 -3.134", "Si -1.576 2.720 -0.032", "Si 1.568 -2.725 -0.032", "Si 3.143 0.005 -0.032", "Si 1.576 2.720 -0.032", "Si -3.143 0.005 -0.032", "Si -1.568 -2.725 -0.032", "Si -1.569 -0.906 2.572", "Si 1.569 -0.906 2.572", "Si 0.000 1.812 2.572", "Si 0.000 -1.834 -2.594", "Si -1.588 0.917 -2.594", "Si 1.588 0.917 -2.594", "C -1.536 2.662 1.863", "C 1.538 -2.661 1.863", "C 3.073 -0.001 1.863", "C 1.536 2.662 1.863", "C -3.073 -0.001 1.863", "C -1.538 -2.661 1.863", "C 3.075 -1.775 -0.658", "C 0.000 3.550 -0.658", "C -3.075 -1.775 -0.658"], "other_forms": [{"energy_over_it_eV": 0.12, "site": "Si 2b, beside 4 C (hexagonal)", "point_group": "3m", "keeps_the_site's_symmetry": true, "dopant's_move_ang": 0.01, "bonds_ang": ["C 2.148", "C 2.148", "C 2.148", "C 2.154"]}], "notes": ["Another site or form lies close, and the other methods might prefer it."]}, "lattice_strain": {"method": "r²SCAN in VASP 6.6.1 (our patched build): the doped cell's stress, less the undoped cell's and corrected for the plane waves' cutoff and the forces left on its atoms, over the host's stiffness. This is the strain that would free the cell, to first order, averaged over the dopant's orientations. It includes the free carriers' own effect. The bands below are at the undoped lattice, and the gap's further change is the undoped host's under this strain, in r²SCAN.", "known_error": "Against measured lattices, for 17 dopants in Si, Ge, diamond, GaAs, GaSb and two oxides, the median error in the strain over the dopants' density was 0.25 Å³, or 9%, with every sign right, which passed our check. In those oxides, Nb's in SrTiO₃ was 1% too large, and Sn's in In₂O₃ 37% too small. It has no layered host.", "mean_linear_strain_percent": 0.371, "by_axis_percent": {"across c": 0.36, "along c": 0.394}, "linear_strain_over_the_dopants'_density_ang3": 4.91, "gap's_further_change_eV": -0.007}, "bands": {"method": "Each method is a self-consistent run in VASP 6.6.1 (our patched build) on the structure above, with a Gaussian smearing of 0.08 eV and no spin–orbit coupling. Our own script unfolds its orbitals by projecting them on the host's Bloch states. A doped cell's band edge is where most of the weight of the host's edge state has gone, so the dopant's own states may lie in the gap beyond it. Where the dopant splits degenerate states, an edge or valley is the mean of those that fold onto one k-point of the cell. Changes are from the same cell with no dopant, and an edge's own shift is against the mean potential at the cores of the host's atoms beyond the dopant's neighbours. A share on an atom is that of the weight within all the atoms' spheres. Carriers count as free where over half of their orbital (or 35%, if that gives a whole number of them) lies on the host's few states nearest the edge, or nearly all on its nearest dozen, and the edge itself holds some. Two filled orbitals that share one such state evenly count as one. The plane waves reach 430 eV, with the PAW files Bi_d_GW, C_GW and Si_GW. Levels are from the doped cell's valence edge, and their ranges are over the k-points that were run. The dopant's own are the states with over a quarter of their weight on it, within the energies that were looked at. For these levels, an edge that isn't well defined is taken as the undoped cell's, aligned by the potential at the cores, or, in a cell with no free carriers or partly filled band, as its lowest empty level, if that is higher.", "known_error": "Which of a dopant's carriers are bound, and its own levels, weren't checked against measurements, and one dopant in a cell can't be a mixture of charge states. Mo on 6.25% of In₂O₃'s In sites has no free electrons here in HSE06, though measured Mo-doped films have 2 to 5×10²⁰ cm⁻³. In our tests on F in ZnO and Al in Si, a cutoff of 620 eV with finer grids moved the meta-GGAs' change of gap, Fermi level and mass by at most 1%. For Al in 54 atoms of Si, a finer k-mesh moved HSE06's by 3%, 1% and under 1%. The array's shape matters. For 147 dopants in two shapes of cell, scaled to one concentration, r²SCAN's change of gap differed by a median of 0.012 eV (28% of it), and for one in ten by over 0.04 eV, or more than its own size.", "HSE06, a screened hybrid": {"k_mesh": "2×2×2, shifted off Γ", "spin": "It was started with a moment, and the array's moments are all parallel. An edge's level is the two spins' mean.", "outcome": "It gives no free carriers.", "moment_bohr_magnetons": {"cell": 0.99, "in_the_dopant's_sphere": 0.15, "in_its_neighbours'": 0.31}, "undoped_gap_eV": 3.136, "gap_change_eV": -0.016, "conduction_edge": {"shift_eV": -0.024, "weight_kept_percent": 82, "on_the_dopant_percent": 2.4, "split_in_the_minority_spin_between": [{"shift_eV": -0.261, "weight_percent": 14}, {"shift_eV": -0.038, "weight_percent": 66}, {"shift_eV": 0.061, "weight_percent": 16}], "minority_spin_over_majority_eV": 0.011}, "valence_edge": {"shift_eV": -0.008, "weight_kept_percent": 95, "on_the_dopant_percent": 1.1, "minority_spin_over_majority_eV": 0.019}, "gap_between_the_cell's_filled_and_empty_bands_at_the_k_points_run_eV": 0.008, "conduction_band_at_the_level_that_one_electron_for_each_dopant_would_reach": {"slope_over_the_undoped_band's": 0.98, "at_each_pair_of_k_points": [0.98, 0.98], "with_only_the_seven_nearest_put_down_to_the_array": 0.97, "with_the_array's_own_slowing": 0.98, "weight_kept_percent": 92, "on_the_dopant_percent": 5.8, "mostly_in_its_shell": "s", "on_the_replaced_atom_when_undoped_percent": 1.0}, "impurity_bands_in_the_gap": [{"spin": "majority", "range_at_its_few_k_points_eV": [2.36, 2.87], "on_the_dopant_percent": 32, "on_its_neighbours_percent": 38, "can_hold_electrons": 1}], "energies_looked_at_eV": [-0.9, 6.4], "notes": ["The cell's own gap is narrower than that between these edges, since other states lie between them.", "Its k-mesh is too coarse to give a wide band's mean level or filling, and may part one such band into several entries."]}, "r²SCAN, a meta-GGA": {"k_mesh": "4×4×4, shifted off Γ", "spin": "It was started with a moment, and lost it.", "outcome": "The dopant mixes so strongly with the host's conduction band that its electrons are neither clearly free nor clearly bound, so they are given no number, Fermi level or mass.", "undoped_gap_eV": 2.605, "conduction_edge": {"note": "It isn't well defined, since the dopant spreads its weight over levels that lie well apart.", "split_between": [{"shift_eV": -0.456, "weight_percent": 11}, {"shift_eV": -0.045, "weight_percent": 65}, {"shift_eV": 0.053, "weight_percent": 18}]}, "valence_edge": {"shift_eV": -0.016, "weight_kept_percent": 97, "on_the_dopant_percent": 0.8}, "dopant's_own_levels": [{"shell": "s", "lies": "in the conduction band", "mean_eV": 2.63, "range_eV": [2.22, 2.85], "filled_percent": 47, "on_the_dopant_percent": 29}], "energies_looked_at_eV": [-1.2, 6.0], "notes": ["It may also have a state with a moment, as another method does. Their energies weren't compared."]}, "TASK, a meta-GGA made for band gaps": {"k_mesh": "4×4×4, shifted off Γ", "spin": "It was started with a moment, and lost it.", "outcome": "It gives no free carriers to the host's bands. The Fermi level lies in a partly filled band of the dopant's own making.", "undoped_gap_eV": 2.955, "gap_change_eV": -0.006, "conduction_edge": {"shift_eV": -0.015, "weight_kept_percent": 85, "on_the_dopant_percent": 2.7, "split_between": [{"shift_eV": -0.564, "weight_percent": 10}, {"shift_eV": -0.045, "weight_percent": 66}, {"shift_eV": 0.087, "weight_percent": 19}]}, "valence_edge": {"shift_eV": -0.01, "weight_kept_percent": 97, "on_the_dopant_percent": 0.9}, "conduction_band_at_the_level_that_one_electron_for_each_dopant_would_reach": {"slope_over_the_undoped_band's": 0.96, "at_each_pair_of_k_points": [0.94, 0.97], "with_only_the_seven_nearest_put_down_to_the_array": 0.95, "with_the_array's_own_slowing": 0.97, "weight_kept_percent": 90, "on_the_dopant_percent": 3.3, "mostly_in_its_shell": "d", "on_the_replaced_atom_when_undoped_percent": 0.9}, "impurity_bands_in_the_gap": [{"mean_eV": 2.86, "range_eV": [2.39, 3.09], "filled_percent": 51, "on_the_dopant_percent": 31, "on_its_neighbours_percent": 38, "can_hold_electrons": 2}], "dopant's_own_levels": [{"shell": "s", "lies": "in the gap", "mean_eV": 2.87, "range_eV": [2.46, 3.09], "filled_percent": 49, "on_the_dopant_percent": 31}], "energies_looked_at_eV": [-1.2, 6.4], "notes": ["It may also have a state with a moment, as another method does. Their energies weren't compared."]}, "LAK, a meta-GGA made for gaps and bonding": {"k_mesh": "4×4×4, shifted off Γ", "spin": "It was started with a moment, and the array's moments are all parallel. An edge's level is the two spins' mean.", "outcome": "It gives no free carriers to the host's bands. The Fermi level lies in a partly filled band of the dopant's own making.", "moment_bohr_magnetons": {"in_the_dopant's_sphere": 0.09, "in_its_neighbours'": 0.2}, "undoped_gap_eV": 3.008, "gap_change_eV": -0.019, "conduction_edge": {"shift_eV": -0.025, "weight_kept_percent": 84, "on_the_dopant_percent": 2.5, "split_in_the_minority_spin_between": [{"shift_eV": -0.418, "weight_percent": 11}, {"shift_eV": -0.046, "weight_percent": 66}, {"shift_eV": 0.06, "weight_percent": 18}], "minority_spin_over_majority_eV": 0.006}, "valence_edge": {"shift_eV": -0.006, "weight_kept_percent": 96, "on_the_dopant_percent": 1.1, "minority_spin_over_majority_eV": 0.01}, "conduction_band_at_the_level_that_one_electron_for_each_dopant_would_reach": {"slope_over_the_undoped_band's": 0.98, "at_each_pair_of_k_points": [0.97, 0.98], "with_only_the_seven_nearest_put_down_to_the_array": 0.96, "with_the_array's_own_slowing": 0.98, "weight_kept_percent": 88, "on_the_dopant_percent": 4.0, "mostly_in_its_shell": "d", "on_the_replaced_atom_when_undoped_percent": 1.0}, "impurity_bands_in_the_gap": [{"spin": "majority", "mean_eV": 2.77, "range_eV": [2.36, 2.97], "filled_percent": 77, "on_the_dopant_percent": 31, "on_its_neighbours_percent": 39, "can_hold_electrons": 1}], "dopant's_own_levels": [{"shell": "s", "lies": "in the gap", "spin": "majority", "mean_eV": 2.78, "range_eV": [2.42, 2.97], "filled_percent": 76, "on_the_dopant_percent": 31}, {"shell": "s", "lies": "in the conduction band", "spin": "minority", "mean_eV": 3.07, "range_eV": [2.66, 3.3], "filled_percent": 21, "on_the_dopant_percent": 29}], "energies_looked_at_eV": [-1.2, 6.3]}}, "run_times": ["PBEsol relaxation of a doped cell in VASP, 12 runs (72 atoms): 142 to 376 s each on 8 vCPUs (AMD EPYC, Intel Xeon).", "r²SCAN relaxation of a doped cell in VASP, 7 runs (72 to 128 atoms): 723 to 3,057 s each on 32 vCPUs (AMD EPYC, Intel Xeon).", "r²SCAN bands of the doped cell in VASP, 2 runs (128 atoms): 1,110 to 2,194 s each on 32 vCPUs (AMD EPYC).", "r²SCAN stress of the doped cell in VASP, 2 runs (128 atoms): 3,569 to 3,853 s each on 32 vCPUs (AMD EPYC).", "r²SCAN stress of the undoped cell in VASP (128 atoms): 677 s on 32 vCPUs (AMD EPYC).", "r²SCAN bands of the undoped cell in VASP (128 atoms): 841 s on 32 vCPUs (AMD EPYC).", "TASK bands of the doped cell in VASP (128 atoms): 1,669 s on 32 vCPUs (AMD EPYC).", "TASK bands of the undoped cell in VASP (128 atoms): 765 s on 32 vCPUs (AMD EPYC).", "LAK bands of the doped cell in VASP (128 atoms): 1,653 s on 32 vCPUs (AMD EPYC).", "LAK bands of the undoped cell in VASP (128 atoms): 744 s on 32 vCPUs (Intel Xeon).", "HSE06 bands of the doped cell in VASP (128 atoms): 13,484 s on 32 vCPUs (AMD EPYC).", "HSE06 bands of the undoped cell in VASP (128 atoms): 5,577 s on 32 vCPUs (AMD EPYC)."]}